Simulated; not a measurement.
{"formula": "BaSrRhO3", "space_group": "C2/m", "property": "magnetic ordering temperature, exchange couplings and magnons", "method": {"name": "r²SCAN linear response, with a classical Monte Carlo", "program": "The DFT code and UppASD 6.0.2"}, "notes": ["These values belong to the calculated collinear order, which may well not be the real one, and another order would have others.", "The spins are turned slightly, with all the electrons free to relax, and the energy is mapped on E = −Σ J e·e over pairs of unit vectors, so a positive J favours parallel spins.", "The model leaves out anisotropy, which can hold a collinear order against a small gain.", "The Curie–Weiss temperature is much rougher than an ordering temperature, and can have the wrong sign where couplings compete.", "A coupling's neighbours are the number of such pairs that an atom of its first site has, on average.", "An element's sites are numbered as they come in the structure.", "The remaining notes are on the crystal's structure and ground state.", "Without a U, r²SCAN can turn an insulating oxide or halide with moments into a metal.", "r²SCAN can give a metal moments that are too large, or that the real one lacks, and can choose the wrong order."], "caution": "Some of these results are doubtful; see the notes after them.", "structure": {"cell": {"a": 13.693, "b": 3.893, "c": 7.561, "beta": 105.91}, "sites": [["Ba", "4i", 0.1446, 0, 0.0747], ["Sr", "4i", 0.1501, 0, 0.5723], ["Rh", "4i", 0.5, 0, 0.2687], ["O", "4i", 0.0002, 0, 0.7287], ["O", "4i", 0.3412, 0, 0.6558], ["O", "4i", 0.3423, 0, 0.1876]], "relaxed_in": "r²SCAN", "starting_structure": "a calculated one from the Alexandria database"}, "values": {"curie_temperature_K": null, "mean_field_temperature_K": null, "curie_weiss_temperature_K": 367, "model_keeps_the_order": false, "magnon_bandwidth_meV": null, "mean_spins_with_what_they_induce_μB": {"Rh": 1.0}, "chief_couplings": [{"pair": "Rh–Rh", "distance_Å": 3.5, "neighbours": 1, "J_meV": 0.8}, {"pair": "Rh–Rh", "distance_Å": 3.89, "neighbours": 2, "J_meV": 82.3}, {"pair": "Rh–Rh", "distance_Å": 4.06, "neighbours": 1, "J_meV": 0.6}, {"pair": "Rh–Rh", "distance_Å": 5.23, "neighbours": 2, "J_meV": -2.0}, {"pair": "Rh–Rh", "distance_Å": 7.79, "neighbours": 2, "J_meV": -33.4}, {"pair": "Rh–Rh", "distance_Å": 11.67, "neighbours": 2, "J_meV": -4.5}, {"pair": "Rh–Rh", "distance_Å": 11.67, "neighbours": 4, "J_meV": 0.0}]}, "ground_state": {"method": "r²SCAN", "program": "dft", "energy_above_hull_meV_per_atom": 29, "magnetic_order": "ferromagnetic", "kind_of_order_is_decided_in_this_method": false}, "notes_on_the_results": {"notes": ["An oxide or a halide without a gap is often a false metal, whose couplings can be far from the real crystal's.", "In this calculation it is a metal. The moment on O1 (0.26 μB) counts as induced, and not as a spin. Induced moments are by Hirshfeld's partitioning.", "All of one atom's couplings add up to: Rh +94.8 meV. The model fades them out between 12 and 24 Å, and each sum is of the faded ones, though the chief couplings are given whole.", "Cooled in UppASD, the model ends in a spiral or canted state, 17 meV per spin below this order. That gain is 26.8% of the cooled state's energy. In that state the Rh–Rh pairs at 3.89 Å that are parallel in this order have a mean cosine of +0.50, and the Rh–Rh pairs at 7.79 Å that are parallel in this order have a mean cosine of −0.50.", "In a classical Monte Carlo (UppASD) the cooled state orders at 87 K, against 501 K in mean field. Since that state isn't the collinear order that was calculated, neither of its temperatures is given as a value. Couplings from small turns may not hold so far from the calculated order, so they suggest only that turning some spins would lower it. In one direction its order has next to no stiffness, since its layers or chains are hardly coupled or since couplings cancel, and a lone layer or chain of such spins never quite orders. So the Monte Carlo's figure is only an estimate: the temperature at which the order spreads across the finite sample that was simulated, or across one of its layers. Whether and where the real crystal orders would depend on its anisotropy and on quantum fluctuations, which are left out.", "The response is on a k-mesh of 588 points, with a smearing of 0.1 eV.", "A metal's distant couplings converge slowly. In our test on 142 metals of up to 16 atoms, by the force theorem, a k-mesh 1.5 times as fine, with the couplings faded out by 36 Å, changed the mean-field temperature by a median 1%. It changed those stiffnesses and magnon speeds that we would give as values by a median 3%, and one in ten by over 14%, and it reversed the order's stability against small turns in 9 of the metals.", "The remaining notes are on the crystal's structure and ground state.", "The magnetic order is undecided, since the lowest states are too close to rank with confidence.", "The ground state leaves out spin–orbit coupling, which is strong on Rh, and can change or remove the moments, and with them the order and any gap."]}, "run_times": {"this_property": ["r²SCAN single point (12 atoms, 80 k-points, spin-polarised, light settings): 18 s on 4 vCPUs (AMD EPYC).", "r²SCAN single point with exchange couplings (12 atoms, 588 k-points, spin-polarised): 5.5 min on 16 vCPUs (Intel Xeon).", "UppASD, classical Heisenberg Monte Carlo temperature scan with the model's ground state (2 spins and 608 couplings per cell, supercells of some thousands of spins): 15 min on 2 vCPUs (Intel Xeon).", "Together these used 2.0 vCPU-hours."]}}